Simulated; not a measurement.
{"formula": "C18H13BrSe", "space_group": "P-1", "property": "effective masses", "method": {"name": "r²SCAN+rVV10 without spin–orbit coupling or phonons, as the bare bands' conductivity masses, averaged over each edge's carriers at 300 K", "program": "The DFT code and BoltzTraP2 26.3.1"}, "notes": ["A carrier's mass is the harmonic mean over directions.", "The distance to the next band is the least at one k-point, among the states within 0.1 eV of the edge.", "A density-of-states mass gives the effective density of states at 300 K, and can lie under the conductivity mass where a band isn't parabolic.", "Coordinates of k are in the reciprocal axes of the conventional cell.", "The remaining notes are on the crystal's structure and ground state.", "In a crystal of molecules, the gap in r²SCAN+rVV10 was typically 35 to 45% narrower than by G₀W₀ in our tests."], "structure": {"cell": {"a": 5.562, "b": 10.995, "c": 11.411, "alpha": 98.05, "beta": 95.16, "gamma": 98.34}, "sites": [["C", "2i", 0.0242, 0.2713, 0.0318], ["C", "2i", 0.0355, 0.1963, 0.122], ["C", "2i", 0.0698, 0.8863, 0.7045], ["C", "2i", 0.0917, 0.0311, 0.2759], ["C", "2i", 0.1023, 0.7948, 0.7786], ["C", "2i", 0.1304, 0.642, 0.961], ["C", "2i", 0.1961, 0.2371, 0.9422], ["C", "2i", 0.1995, 0.1115, 0.1007], ["C", "2i", 0.2313, 0.0298, 0.1789], ["C", "2i", 0.2456, 0.6965, 0.7692], ["C", "2i", 0.2599, 0.6262, 0.8608], ["C", "2i", 0.2699, 0.3867, 0.6104], ["C", "2i", 0.2853, 0.6491, 0.277], ["C", "2i", 0.3105, 0.2676, 0.6253], ["C", "2i", 0.3119, 0.1298, 0.988], ["C", "2i", 0.3241, 0.5297, 0.2916], ["C", "2i", 0.4526, 0.488, 0.6532], ["C", "2i", 0.4684, 0.7502, 0.3179], ["H", "2i", 0.1, 0.2071, 0.8527], ["H", "2i", 0.1091, 0.9648, 0.3368], ["H", "2i", 0.0983, 0.4003, 0.5648], ["H", "2i", 0.1536, 0.584, 0.0293], ["H", "2i", 0.1103, 0.6626, 0.2352], ["H", "2i", 0.1703, 0.1884, 0.5904], ["H", "2i", 0.1815, 0.4506, 0.2607], ["H", "2i", 0.2713, 0.0445, 0.9228], ["H", "2i", 0.3355, 0.3164, 0.936], ["H", "2i", 0.3568, 0.9635, 0.1668], ["H", "2i", 0.3734, 0.5539, 0.8545], ["H", "2i", 0.4394, 0.8437, 0.3072], ["H", "2i", 0.5109, 0.1536, 0.0056], ["Se", "2i", 0.4035, 0.6529, 0.6287], ["Br", "2i", 0.2611, 0.908, 0.5758]], "relaxed_in": "r²SCAN+rVV10", "starting_structure": "a measured one from the Crystallography Open Database"}, "values": {"electron_mass_mₑ": 12, "electron_masses_by_direction_mₑ": {"at 14° from b": 6.6, "at 20° from the normal to the bc plane": 13, "at 10° from the normal to the ab plane": 45}, "electron_density_of_states_mass_mₑ": 11, "effective_density_of_conduction_states_at_300_K_per_cm3": 9.1e+20, "conduction_bottom_at": "near k = (0.48, −0.38, 0.4)", "distance_to_the_next_conduction_band_eV": 0.0, "hole_mass_mₑ": 20, "hole_masses_by_direction_mₑ": {"at 19° from [1−1−1]": 10, "at 19° from the normal to the bc plane": 32, "at 12° from [1−11]": 39}, "hole_density_of_states_mass_mₑ": 13, "effective_density_of_valence_states_at_300_K_per_cm3": 1.2e+21, "valence_top_at": "zone-boundary point k = (0, 0.5, 0)", "distance_to_the_next_valence_band_eV": 0.0}, "ground_state": {"method": "r²SCAN+rVV10", "program": "dft", "energy_above_hull_meV_per_atom": 177, "magnetic_order": "none"}, "notes_on_the_results": {"on_the_method": {"known_error": "We have no test on crystals of molecules or on bands as narrow as its electrons' and holes', whose masses depend strongly on the functional, and whose real carriers often hop as small polarons."}}, "run_times": {"this_property": ["r²SCAN+rVV10 single point with band energies, 5 runs (66 atoms, 16 k-points): from 9 s (bands at 2 k-points) to 98 s (bands at 299 k-points) on 16 vCPUs (Intel Xeon), summing to 5.1 min.", "BoltzTraP2, band interpolation and Boltzmann transport (66 atoms, 6 bands, 313 irreducible k-points): 2 s on 4 vCPUs (AMD EPYC).", "Together these used 82 vCPU-minutes."]}}